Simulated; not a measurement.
{"formula": "C17H14N2O", "space_group": "P-1", "property": "electric field gradients and quadrupole couplings", "method": {"name": "r²SCAN+rVV10", "program": "dft", "known_error": "In our tests on 74 crystals, 83 quadrupole couplings of various elements lay typically 10% from the measured ones, and within 25% four times in five, though small ones can be far off."}, "notes": ["The gradients are for atoms at rest. Vzz is the tensor's principal value of largest size. A coupling is the size of eQVzz/h, for the isotope's tabulated quadrupole moment Q (Stone, IAEA, INDC(NDS)-0833, 2021). A site's number counts its element's sites in the structure's order.", "Our tests had no ²H, and no ¹⁴N in a molecule. Where water or a CH₃, NH₃ or NH₄ group turns, a measured coupling is an average, and can be far smaller.", "The remaining notes are on the crystal's structure and ground state.", "In a crystal of molecules, the gap in r²SCAN+rVV10 was typically 35 to 45% narrower than by G₀W₀ in our tests."], "values": {"sites": {"C1": {"Vzz_1e21_V_per_m2": -2.67, "asymmetry": 0.29}, "C2": {"Vzz_1e21_V_per_m2": 2.25, "asymmetry": 0.32}, "C3": {"Vzz_1e21_V_per_m2": 1.32, "asymmetry": 0.19}, "C4": {"Vzz_1e21_V_per_m2": -2.65, "asymmetry": 0.31}, "C5": {"Vzz_1e21_V_per_m2": 1.86, "asymmetry": 0.67}, "C6": {"Vzz_1e21_V_per_m2": 4.54, "asymmetry": 0.1}, "C7": {"Vzz_1e21_V_per_m2": -3.72, "asymmetry": 0.07}, "C8": {"Vzz_1e21_V_per_m2": 2.66, "asymmetry": 0.06}, "C9": {"Vzz_1e21_V_per_m2": 1.17, "asymmetry": 0.23}, "C10": {"Vzz_1e21_V_per_m2": -2.61, "asymmetry": 0.76}, "C11": {"Vzz_1e21_V_per_m2": 2.39, "asymmetry": 0.27}, "C12": {"Vzz_1e21_V_per_m2": 2.83, "asymmetry": 0.18}, "C13": {"Vzz_1e21_V_per_m2": 2.78, "asymmetry": 0.06}, "C14": {"Vzz_1e21_V_per_m2": 2.73, "asymmetry": 0.11}, "C15": {"Vzz_1e21_V_per_m2": -3.5, "asymmetry": 0.08}, "C16": {"Vzz_1e21_V_per_m2": 2.09, "asymmetry": 0.19}, "C17": {"Vzz_1e21_V_per_m2": 2.24, "asymmetry": 0.22}, "H1": {"Vzz_1e21_V_per_m2": 2.9, "asymmetry": 0.07, "isotope": "2H", "quadrupole_coupling_size_MHz": 0.201, "highest_NQR_line_MHz": 0.154}, "H2": {"Vzz_1e21_V_per_m2": 2.75, "asymmetry": 0.1, "isotope": "2H", "quadrupole_coupling_size_MHz": 0.19, "highest_NQR_line_MHz": 0.148}, "H3": {"Vzz_1e21_V_per_m2": 2.7, "asymmetry": 0.08, "isotope": "2H", "quadrupole_coupling_size_MHz": 0.187, "highest_NQR_line_MHz": 0.144}, "H4": {"Vzz_1e21_V_per_m2": 2.79, "asymmetry": 0.05, "isotope": "2H", "quadrupole_coupling_size_MHz": 0.193, "highest_NQR_line_MHz": 0.147}, "H5": {"Vzz_1e21_V_per_m2": 2.7, "asymmetry": 0.1, "isotope": "2H", "quadrupole_coupling_size_MHz": 0.187, "highest_NQR_line_MHz": 0.145}, "H6": {"Vzz_1e21_V_per_m2": 2.86, "asymmetry": 0.08, "isotope": "2H", "quadrupole_coupling_size_MHz": 0.197, "highest_NQR_line_MHz": 0.152}, "H7": {"Vzz_1e21_V_per_m2": 2.73, "asymmetry": 0.03, "isotope": "2H", "quadrupole_coupling_size_MHz": 0.188, "highest_NQR_line_MHz": 0.143}, "H8": {"Vzz_1e21_V_per_m2": 2.8, "asymmetry": 0.06, "isotope": "2H", "quadrupole_coupling_size_MHz": 0.194, "highest_NQR_line_MHz": 0.148}, "H9": {"Vzz_1e21_V_per_m2": 2.77, "asymmetry": 0.04, "isotope": "2H", "quadrupole_coupling_size_MHz": 0.192, "highest_NQR_line_MHz": 0.145}, "H10": {"Vzz_1e21_V_per_m2": 2.83, "asymmetry": 0.06, "isotope": "2H", "quadrupole_coupling_size_MHz": 0.196, "highest_NQR_line_MHz": 0.15}, "H11": {"Vzz_1e21_V_per_m2": 2.89, "asymmetry": 0.08, "isotope": "2H", "quadrupole_coupling_size_MHz": 0.2, "highest_NQR_line_MHz": 0.154}, "H12": {"Vzz_1e21_V_per_m2": 2.91, "asymmetry": 0.06, "isotope": "2H", "quadrupole_coupling_size_MHz": 0.201, "highest_NQR_line_MHz": 0.154}, "H13": {"Vzz_1e21_V_per_m2": 2.85, "asymmetry": 0.06, "isotope": "2H", "quadrupole_coupling_size_MHz": 0.197, "highest_NQR_line_MHz": 0.151}, "H14": {"Vzz_1e21_V_per_m2": 2.94, "asymmetry": 0.06, "isotope": "2H", "quadrupole_coupling_size_MHz": 0.203, "highest_NQR_line_MHz": 0.155}, "O": {"Vzz_1e21_V_per_m2": 17.2, "asymmetry": 0.7, "isotope": "17O", "quadrupole_coupling_size_MHz": 10.7, "highest_NQR_line_MHz": 2.96}, "N1": {"Vzz_1e21_V_per_m2": -6.85, "asymmetry": 0.06, "Vzz_axis": "at 88° to its shortest bond (to C)", "isotope": "14N", "quadrupole_coupling_size_MHz": 3.39, "highest_NQR_line_MHz": 2.59}, "N2": {"Vzz_1e21_V_per_m2": -7.48, "asymmetry": 0.46, "Vzz_axis": "towards a neighbouring C", "isotope": "14N", "quadrupole_coupling_size_MHz": 3.7, "highest_NQR_line_MHz": 3.2}}}, "structure": {"cell": {"a": 7.586, "b": 9.4, "c": 9.575, "alpha": 94.69, "beta": 96.58, "gamma": 106.46}, "sites": [["C", "2i", 0.0107, 0.4332, 0.2062], ["C", "2i", 0.0397, 0.5392, 0.323], ["C", "2i", 0.071, 0.3061, 0.0141], ["C", "2i", 0.1022, 0.7717, 0.9548], ["C", "2i", 0.1448, 0.4377, 0.1148], ["C", "2i", 0.1419, 0.2025, 0.4749], ["C", "2i", 0.1574, 0.2592, 0.9053], ["C", "2i", 0.2072, 0.6524, 0.347], ["C", "2i", 0.2354, 0.9092, 0.0334], ["C", "2i", 0.2954, 0.7423, 0.7677], ["C", "2i", 0.3103, 0.5543, 0.1388], ["C", "2i", 0.3424, 0.8848, 0.7243], ["C", "2i", 0.3407, 0.66, 0.2557], ["C", "2i", 0.3999, 0.6464, 0.7384], ["C", "2i", 0.3988, 0.1648, 0.3741], ["C", "2i", 0.4483, 0.3086, 0.3338], ["C", "2i", 0.4955, 0.9309, 0.6556], ["H", "2i", 0.0639, 0.4672, 0.6069], ["H", "2i", 0.0341, 0.1384, 0.53], ["H", "2i", 0.0798, 0.2344, 0.3781], ["H", "2i", 0.1939, 0.9298, 0.1365], ["H", "2i", 0.2255, 0.3024, 0.5449], ["H", "2i", 0.2351, 0.736, 0.4382], ["H", "2i", 0.2429, 1.0075, 0.978], ["H", "2i", 0.2605, 0.96, 0.7436], ["H", "2i", 0.375, 0.8969, 0.0501], ["H", "2i", 0.3633, 0.5355, 0.7718], ["H", "2i", 0.37, 0.3857, 0.3558], ["H", "2i", 0.4152, 0.5615, 0.0694], ["H", "2i", 0.4715, 0.748, 0.2763], ["H", "2i", 0.4649, 0.9585, 0.3772], ["O", "2i", 0.2523, 0.1077, 0.4422], ["N", "2i", 0.1382, 0.6946, 0.8389], ["N", "2i", 0.2322, 0.2189, 0.8176]], "relaxed_in": "r²SCAN+rVV10", "starting_structure": "a measured one from the Crystallography Open Database"}, "ground_state": {"method": "r²SCAN+rVV10", "program": "dft", "energy_above_hull_meV_per_atom": 205, "magnetic_order": "none"}, "notes_on_the_results": {"notes": ["By Löwdin's projections, N1's p orbital along the axis of Vzz holds 1.52 electrons, and the two across it 1.19 each on average; N2's p orbital along the axis of Vzz holds 1.49 electrons, and the two across it 1.14 each on average. These counts move charge from anions to cations, so they compare only between sites with like neighbours, and to about 0.03 electron. In our tests such counts followed large changes of a gradient, but not always those of about 10%."]}, "run_times": {"this_property": ["r²SCAN+rVV10 single point with electric field gradients (68 atoms, 72 k-points): 42 s on 16 vCPUs (Intel Xeon).", "r²SCAN+rVV10 single point (68 atoms, 72 k-points): 46 s on 16 vCPUs (AMD EPYC).", "Together these used 23 vCPU-minutes."]}}